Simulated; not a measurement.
{"formula": "CsGdS2", "space_group": "P6_3/mmc", "property": "refractive index and optical absorption", "method": {"name": "r²SCAN+rVV10 by independent particles, moved to HSE06's gap, without excitons, local fields, phonons or spin–orbit coupling", "program": "dft", "known_error": "We have no test on magnets, and in our tests on 54 other crystals with direct gaps over 1.2 eV, it missed the refractive index measured below the gap by 3% on average."}, "notes": ["In a magnet one shift for all transitions is crude, and those within an ion's own shell, which colour many such crystals, are missing. r²SCAN+rVV10 misplaces the f levels of Gd, so the transitions from or to them are unreliable.", "The onsets share the error of HSE06's gap. In our tests on 150 semiconductors to which it gave 1 to 4 eV, HSE06 missed the measured gap by 0.3 eV on average, and was up to about 1 eV too narrow in ionic ones.", "The remaining notes are on the crystal's structure and ground state.", "The gap in r²SCAN+rVV10 is typically 20 to 30% too narrow, by our tests.", "r²SCAN+rVV10 can choose the wrong magnetic order, or give one to a crystal that really has none."], "caution": "Some of these results are doubtful; see the notes after them.", "structure": {"cell": {"a": 4.104, "c": 16.028}, "sites": [["Cs", "2c", "1/3", "2/3", 0.25], ["Gd", "2a", 0, 0, 0], ["S", "4f", "1/3", "2/3", 0.5924]], "relaxed_in": "r²SCAN+rVV10", "starting_structure": "a measured one from the Crystallography Open Database"}, "values": {"refractive_index_at_long_wavelengths": 2.2, "electronic_permittivity": 4.84, "refractive_index_at_589_nm": 2.31, "refractive_index_at_589_nm_by_polarisation": {"across c": 2.33, "along c": 2.25}, "birefringence_at_long_wavelengths": 0.064, "birefringence_at_589_nm": 0.083, "abbe_number": 14, "onset_of_direct_absorption_at_1_per_μm_eV": 3.58, "onset_above_band_gap_eV": 0.47, "onset_of_direct_absorption_at_10_per_μm_eV": 3.73, "direct_absorption_at_589_nm_per_μm": 0, "efficiency_of_an_ideal_solar_cell_0.5_μm_thick_by_direct_absorption_percent": 1.5}, "ground_state": {"method": "r²SCAN+rVV10", "program": "dft", "energy_above_hull_meV_per_atom": 0, "magnetic_order": "antiferromagnetic"}, "notes_on_the_results": {"notes": ["Every transition is moved up by 0.58 eV, which makes the least direct gap 3.12 eV, as in HSE06. That is also its band gap.", "The transition across r²SCAN+rVV10's least direct gap is weak: its Kane energy 2|p|²/m is 0.18 eV, as a mean over polarisations (0.27 across c and 0.02 along c). That is summed over the 4 transitions within about 0.03 eV of the lowest. The first transition at that point whose mean Kane energy is 1 eV or more lies 0.51 eV higher.", "Direct absorption that is under 1 per μm, but can still matter in a thick piece, begins at the least direct gap of 3.12 eV.", "Some polarisation reaches 1 per μm at 3.36 eV, and at 3.61 eV all of them do, a spread of 0.25 eV. By axis, it is first reached at 3.54 eV across c and 3.60 eV along c.", "Up to 10 eV, the mean ε₂, smoothed by 0.1 eV, has peaks of 5.0 at 4.7 eV, 8.0 at 7.0 eV and 7.5 at 7.8 eV.", "Sunlight (AM1.5G) offers 1.3 mA/cm² above the band gap of 3.12 eV, of which a film 500 nm thick on a mirror, with no reflection at its front, absorbs 0.6. With only the radiative loss of a perfect absorber with that gap, a film's efficiency would be 1.5%.", "The order of its spins splits polarisations that the given structure makes alike, so the spread of the onsets is unsure, and the birefringence may owe something to that order."]}, "run_times": {"this_property": ["HSE06 single point with band energies (16 atoms, 18 k-points, bands at 6 k-points, spin-polarised): 43 s on 16 vCPUs (AMD EPYC).", "r²SCAN+rVV10 single point with independent-particle optics, 2 runs (16 atoms, 150 k-points, spin-polarised): 54 s (1 k-point for the optics, 83 empty bands) and 24 min (131 empty bands, k·p interpolation between the k-points) on 16 vCPUs (AMD EPYC).", "Together these used 6.8 vCPU-hours."]}}